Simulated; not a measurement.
{"formula": "Ag2Au6Sn", "space_group": "C2/m", "property": "electric field gradients and quadrupole couplings", "method": {"name": "r²SCAN", "program": "dft", "known_error": "These runs use's own PAW data, which differ from the ground state's."}, "notes": ["The gradients are for atoms at rest. Vzz is the tensor's principal value of largest size. A coupling is the size of eQVzz/h, for the isotope's tabulated quadrupole moment Q (Stone, IAEA, INDC(NDS)-0833, 2021). A site's number counts its element's sites in the structure's order.", "Spin–orbit coupling is left out, which can move the gradients at and beside Au and Sn. In our tests it moved some heavy elements' by next to nothing, and Bi's in Bi₂Se₃ by over half."], "caution": "Some of these results are doubtful; see the notes after them.", "values": {"sites": {"Ag": {"Vzz_1e21_V_per_m2": -1.31, "asymmetry": 0.25}, "Au1": {"Vzz_1e21_V_per_m2": 3.28, "asymmetry": 0.47, "Vzz_axis": "along its bonds to Au and Sn", "isotope": "197Au", "quadrupole_coupling_size_MHz": 43.3, "highest_NQR_line_MHz": 22.5}, "Au2": {"Vzz_1e21_V_per_m2": 2.33, "asymmetry": 0.42, "Vzz_axis": "at 25° to its shortest bond (to Ag)", "isotope": "197Au", "quadrupole_coupling_size_MHz": 30.8, "highest_NQR_line_MHz": 15.8}, "Au3": {"Vzz_1e21_V_per_m2": 6.35, "asymmetry": 0.64, "Vzz_axis": "at 63° to its shortest bond (to Au)", "isotope": "197Au", "quadrupole_coupling_size_MHz": 84.0, "highest_NQR_line_MHz": 44.8}, "Sn": {"Vzz_1e21_V_per_m2": 2.61, "asymmetry": 0.37}}}, "structure": {"cell": {"a": 9.124, "b": 4.26, "c": 8.729, "beta": 106.19}, "sites": [["Ag", "4i", 0.3242, 0, 0.7684], ["Au", "4i", 0.0055, 0, 0.3358], ["Au", "4i", 0.3359, 0, 0.445], ["Au", "4i", 0.3373, 0, 0.1127], ["Sn", "2a", 0, 0, 0]], "relaxed_in": "r²SCAN", "starting_structure": "a calculated one from the Alexandria database"}, "ground_state": {"method": "r²SCAN", "program": "dft", "energy_above_hull_meV_per_atom": 44, "magnetic_order": "none"}, "notes_on_the_results": {"notes": ["At Au3, a coarser mesh of k-points changes the gradient by 5%.", "By Löwdin's projections in the DFT code, Au1's d orbitals hold 9.77 electrons, and dxy + dx²−y² − (dxz + dyz)/2 − dz² is +0.03, with z along the axis of Vzz; Au2's d orbitals hold 9.79 electrons, and dxy + dx²−y² − (dxz + dyz)/2 − dz² is 0.00, with z along the axis of Vzz; Au3's d orbitals hold 9.74 electrons, and dxy + dx²−y² − (dxz + dyz)/2 − dz² is +0.02, with z along the axis of Vzz. These counts move charge from anions to cations, so they compare only between sites with like neighbours, and to about 0.03 electron. A positive imbalance makes Vzz more positive, but uneven p orbitals, which aren't counted, often outweigh it.", "The gradient at Au1, Au2 and Au3 is less sure than the known error says. Those of linear gold(I) were 11 to 38% too small, and those of square-planar gold(III) up to 1.9 mm/s off, most of all where the measured one is near zero.", "At Ag and Sn, a coarser mesh of k-points may change the gradient by up to a quarter, or by 0.04 × 10²¹ V/m² where it is small."]}, "run_times": {"this_property": ["r²SCAN single point with electric field gradients (9 atoms, 2,560 k-points): 1.7 min on 16 vCPUs (Intel Xeon).", "r²SCAN single point with electric field gradients on a coarser k-mesh as a check (9 atoms, 1,296 k-points): 71 s on 16 vCPUs (Intel Xeon).", "r²SCAN single point (9 atoms, 576 k-points): 15 s on 16 vCPUs (AMD EPYC).", "Together these used 50 vCPU-minutes."]}}